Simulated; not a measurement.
{"film": "Mo", "face": "Mo(110)", "precursor": "MoH2Cp2", "co_reactants": ["chd"], "abbreviations": {"chd": "1,3-cyclohexadiene, C6H8", "CpH": "cyclopentadiene, C5H6", "Cp": "cyclopentadienyl, C5H5"}, "about": "A calculated cycle of thermal atomic layer deposition (ALD), in growth on one face of the film itself, so it says nothing of nucleation on another material. Its values are calculated, and use a measurement only where they say so. The precursor and the process may never have been tried, and volatility wasn't calculated. * marks an adsorbed species, (g) a gas and (s) a solid. Formulas show which atoms are joined, and no multiple bonds.", "caveat": "In rev-vdW-DF2's tests of this slab with Cl, CO and an adatom, a finer k-mesh than the energies' moved an energy of adsorption by up to 0.03 eV (1.5%), a wider cell (where the site was the same) by 0.02 eV (0.8%), and more held layers by 0.02 eV (0.9%), where the percentages are of those energies' mean size. ", "series": ["Thermal ALD on Mo(110) with chd, in which the metal's precursor changes", "Thermal ALD on Mo(110) from MoH2Cp2, in which the co-reactant changes", "Thermal ALD from MoH2Cp2 and chd, in which the film or its face changes"], "conditions": "MoH2Cp2 at 10 Pa for 2 s, then chd at 100 Pa for 10 s, each followed by 5 s in vacuum.", "method": {"slab": "The slab was cut from the crystal at rev-vdW-DF2's lattice (a = 3.149 Å), and is 6.7 Å thick, with its lowest 50% of atoms held.", "dft": "Plane-wave PAW DFT in our DFT code. Each adsorbed fragment and each step was calculated alone on a slab about 11 to 14 Å wide. Learned potentials proposed poses and paths, and rev-vdW-DF2 gave the structures and the adsorbates' harmonic vibrations. r²SCAN+rVV10, optB88-vdW and RPBE are single points on those. optB88-vdW is close kin to rev-vdW-DF2, so their agreement shows little. RPBE has no dispersion, and can leave a molecule unbound on those structures, which acts as a false barrier to its landing, so its kinetics means little for bulky precursors.", "network": "The steps were listed by rule: the loss of each ligand, the scissions of small fragments, chosen transfers of H and of ligands, and the ways to volatile products. A step outside that list may be faster. A metal complex or silane that any of our cycles doses is taken only in the pose in which it lands, even where a step makes it on the face. Some have a form that is lower by 0.2 to about 2 eV, so such a step can be far too slow. A larger ligand breaks down only by the one or two routes that a rough search with the learned potential PET-MAD found easiest, and takes H in one order. That choice matters: for one Ru precursor, adding other cycles' carbon fragments cut the growth 7 to 600 times, and the precursor's own deposition thousands of times.", "rates": "Harmonic transition-state theory, on the adsorbates' own modes less a saddle's lowest, with those under 50 cm⁻¹ raised to that, and ideal gases with their full entropy. There's no tunnelling, and equivalent paths count once. Diffusion and a molecule's landing in its adsorbed state are assumed to have no barrier. An atom joins or leaves a solid, with no barrier, as a bare adatom. On a flat face a lone one usually lies well above the solid, so the last ligand may leave more easily at a real step or island. A metal atom can also do so with one of the face's O, as at a kink, and in a further run with one halogen. Either can give etching, which may or may not be real. Where DFT's layers of a compound film's own elements, or of Al or Zn, gather into islands, atoms also pass straight between those and the solids, which can speed etching as well as growth, though a step's values are a lone adatom's. Other atoms first have to leave theirs.", "simulation": "Our own mean-field rate equations, with 15 sites a nm² and nothing fitted to measurements, ran from the clean face for up to 100 cycles. Residues can go on building up for thousands, so even a growth that isn't marked as still changing may later fall, or stop. By-products never return, one with a metal, Si or B but no C or H leaves no faster than its vapour pressure in that functional allows (where it isn't also a reactant, and the calculated solids and 100 Pa of O2 can make it up; RPBE's is often many powers of ten above the others', and can give false etching), and the face keeps its structure. In a cycle, residues stay on top and block the face, and a solid that their chemical potentials favour is only noted. The precursor was also run by itself, on the steps that all its cycles on this face share, and once more with its metal's carbides, nitrides, oxides and phosphides free to grow and one atomic layer of the film within reach. Any carbon of its own can also become graphite, with no barrier, in a third such run, and in no other. In those three its own O, and its N except on a nitride, are crowded as its other fragments are. No other solid has a surface of its own, so the model can miss the growth of an oxide that ends a real window. The cycles ended sooner only where they repeated exactly, or were very slow to integrate. Any others are marked as still changing if their deposit varied by over 5% plus 0.005 atoms a nm² in the last 30, unless they swing. A swing's mean can depend on the time steps. Bare foreign adatoms that are under 1e-20 a site name no solid, unless the face also holds islands of them, or bare carbon chains.", "crowding": "A fragment's binding weakens as in DFT's layers of it, or of one with the same two or more atoms other than H, and steeply beyond the densest, which a small cell can make too sharp for a large ligand. Any other, and NH3, is raised by the layer's spreading pressure times its van der Waals footprint, and if it's volatile by at most its binding. Any attraction in DFT's layers is left out, unless single atoms gather into islands. A gas with a calculated vapour pressure counts as volatile above 1e-4 Pa, a sharp switch that can itself start or stop the growth. Only this cycle's own layers lend their curves, so another cycle on this face may crowd the same fragment differently. A molecule that may lie on top of the layer takes almost no room, so one that evaporates slowly can pile up past a layer. A metal complex's saddle is raised as its reactants are, and any other by the mean of its two sides. There are no hydrogen bonds between unlike species, so NH3 and H2O are hindered too much. In 5678 of our rev-vdW-DF2 calculations of a fragment or a saddle in a layer of another, made after this rule was chosen, the mean rise was 0.52 eV, and 0.80 eV by this rule, whose mean error was 0.50 eV (77% of the rises' mean size). 40% of those layers were of O, CO, Cl or F, and 75% on pure metals. A full layer can jam, since a step's products need their whole size in it, which can give a false lack of growth. Growth can be very sensitive to those sizes: making one residue 7% smaller cut one cycle's a hundredfold, and giving fragments that differ only in H their own sizes, in place of one, moved some onsets by over 200 K, in several functionals alike. The model also assumes that H crowds only H, that bare metal atoms crowd only each other, that a co-reactant's own O, N, halogen, Si, B, Al or Zn species crowd only each other (but for O beside a halide or oxide precursor), and that all the rest crowd each other. In DFT's layers those groups do crowd each other. The assumption stands in for a real layer's defects and for reactions on top of it, so the groups' amounts can add up to more than a real face holds. One further run has a single group. Where a layer was calculated in two cells, and its lone fragment binds more strongly in the wider one than in the narrower, that gain is left out, as is any smaller repulsion."}, "checks_against_measurements": ["This model missed our pass mark against published processes (70% of each outcome right, and temperatures within 50 K, better than guessing their median and 75% in order). So did an earlier version, whose cases guided its changes. It ran at its own doses, on flat faces, and is fitted to no case, but wasn't built blind to any. Growth counted, self-limited or not, at any temperature that the paper tried, unless one foreign solid stayed favoured. The figures are rev-vdW-DF2's. Its new cases are too few for a pass. Of 6 processes that grew the metal, it grew it in 3, but all of those are just old cases with one more dose. In 6 that grew an oxide or a nitride, it grew no metal, but nothing else either. For 7 precursors, its temperatures of decomposition were a mean 219 K from the published ones (42% of the absolute temperature; +162 K with its sign), or 120 K (23%; +40 K) if their carbon can become graphite, against 85 K for guessing their median. Many of the published ones are only upper bounds, and one is disputed. On the old cases, which are no test of the changes, it grew the metal in 19 of the 24 that did (RPBE in 4, and rev-vdW-DF2 in 2 if every adsorbate crowds every other), and wrongly in 3 of the 11 that didn't. It was off by 78 K (16%; +58 K) in 18 lowest reported temperatures of growth, against 47 K for guessing, and by 267 K (50%; +255 K) in 8 of decomposition, or 126 K (24%; +37 K) with graphite, against 86 K. Temperatures outside 50 to 650 °C count as those ends, and without graphite 9 of the 15 precursors didn't decompose below 650 °C. Most of the processes that grew the metal burn the ligands of Ru, Rh or Ir, and none confirms the model's growth from a chloride, or of a silicide or an aluminide.", "Against the tabulated enthalpies of 26 whole reactions of 12 precursors (halides, carbonyls and RuO₄), for each molecule of precursor, the mean absolute error was 1.57 eV (47% of the mean size) in rev-vdW-DF2, 1.59 (47%) in r²SCAN+rVV10, 1.94 (57%) in optB88-vdW and 1.76 (52%) in RPBE. Every one was too far uphill in every method, so the methods' spread doesn't show this error. VASP repeated three of them in all but RPBE, and was a further 0.05 to 0.36 eV uphill (2% to 13% of the error). In rev-vdW-DF2, 93 differences between them of over 0.3 eV (5.1 on average) were 15% off, and 95% had the right sign. So rev-vdW-DF2 missed our pass mark (0.5 eV and 15%). For 3 that burn two precursors' ligands, the mean absolute error was 5.53 eV (8.9% of the mean size) in rev-vdW-DF2, 4.46 (7.1%) in r²SCAN+rVV10, 5.67 (9.1%) in optB88-vdW and 4.88 (7.8%) in RPBE. So rev-vdW-DF2 missed our pass mark (the same).", "Against 15 barriers of small molecules on Ru, Rh, Ir and NiAl, derived from measurements (three are those of functionals that match molecular beams, one of them RPBE), the mean absolute error was 0.41 eV (46% of the mean size) in rev-vdW-DF2, 0.50 (55%) in r²SCAN+rVV10, 0.35 (39%) in optB88-vdW and 0.16 (18%) in RPBE. On average rev-vdW-DF2 put the 7 from the gas 0.56 eV (77%) too low, the 5 splittings on the surface 0.29 eV (31%) too low and the 3 recombinations 0.28 eV (22%) too high. In rev-vdW-DF2, 29 differences between them of over 0.2 eV (0.87 on average) were 58% off, and 86% had the right sign. So rev-vdW-DF2 missed our pass mark (0.2 eV and 25%, with differences under 50% off and 85% right in sign). RPBE met it. Trends between faces are barely tested. No measured case had a halogen, a precursor or a large ligand, or was on Mo or a silicide.", "Against 9 binding energies of H, O and small molecules on Ru, Rh and Ir, derived from measurements, the mean absolute error was 0.33 eV (29% of the mean size) in rev-vdW-DF2, 0.49 (43%) in r²SCAN+rVV10, 0.33 (29%) in optB88-vdW and 0.29 (25%) in RPBE. In rev-vdW-DF2, all of them were too strong. RPBE's error is mostly that of NH₃ and two alkanes, which it binds too weakly or not at all. In rev-vdW-DF2, 7 differences between them of over 0.2 eV (0.61 on average) were 25% off, and 100% had the right sign. So rev-vdW-DF2 missed our pass mark (0.2 eV and 25%, with differences under 50% off and 85% right in sign). Trends between faces are barely tested. No measured case had a halogen, a precursor or a large ligand, or was on Mo or a compound."], "this_network": {"fragments": 80, "steps": {"with a saddle": 100, "with no saddle on their lowest proposed path": 1, "with an estimated top": 5}, "layers": 8}, "how_steps_are_given": "Each functional's list is the reaction energy and the barrier (electronic, in eV), and log10 of the rate constant per second at 200, 300 and 400 °C. All are for the bare face, and count from reactants that lie apart, so crowding changes them. A rate is the constant times each reactant's coverage, and a landing's is for one site at its dose's pressure. The bonds and the prefactor are rev-vdW-DF2's, and the prefactor goes with the electronic barrier at 300 °C. The lists of fastest steps rank only scissions, chosen transfers and desorption, and not additions or most other reverse steps, which may be faster.", "cycle": {"simulation": "rev-vdW-DF2's at 400 °C", "outcome": "no growth of Mo, with solid C favoured", "route": "A closed route for one unit of film, which doesn't run at any useful rate. It's pieced together from the commonest steps in any of that simulation's cycles, with a preference for taking up a co-reactant and for ordinary by-products. On balance this route takes up no chd.", "net": {"reaction": "MoH2Cp2(g) → Mo(s) + 5 C2H2(g) + H2(g)", "electronic energy, and free energy at 200, 300 and 400 °C with each gas at 1 bar, in eV": {"rev-vdW-DF2": [10.73, 6.29, 5.46, 4.63], "r²SCAN+rVV10": [11.37, 6.93, 6.11, 5.27], "optB88-vdW": [10.37, 5.93, 5.1, 4.27], "RPBE": [9.56, 5.12, 4.29, 3.46]}, "agreement": "The functionals agree on the sign at 300 °C, where they differ by up to 1.82 eV, or 35% of its mean size.", "by_other_methods": {"about": "Enthalpy at 298 K, partly from measurement. The gases and the solid's free atoms are in each method, in Gaussians, with rev-vdW-DF2's vibrations. The atoms condense by their elements' measured enthalpies of sublimation (CRC Handbook, 2000), and a compound forms from its elements in rev-vdW-DF2. It has no spin–orbit coupling, whose lowering of a heavy atom would put deposition further downhill. No rate or simulation uses it. Against the tabulated enthalpies of 12 reductions of gaseous halides and oxides by H₂, the mean absolute error was 0.46 eV (20% of the mean size) in ωB97M-V, 0.55 (23%) in ωB97M(2) and 0.35 (15%) in CCSD(T). So ωB97M-V missed our pass mark (0.5 eV and 15%). On the 26 reactions by which the slabs' methods were checked, the mean absolute error was 0.72 eV (21% of the mean size) in ωB97M-V, 0.85 (25%) in ωB97M(2) and 0.32 (9.4%) in CCSD(T). On the 3 that burn ligands, the mean absolute error was 1.68 eV (2.7% of the mean size) in ωB97M-V, 1.68 (2.7%) in ωB97M(2) and 0.32 (2.1%) in CCSD(T) (on the 1 that gave a value). No scored case had Rh or Ir.", "enthalpy_at_25_°C_eV": {"CCSD(T)": 9.06, "ωB97M-V": 9.13, "ωB97M(2)": 9.62}}}, "doses": [{"dose": "MoH2Cp2", "sum": "MoH2Cp2(g) → Mo(s) + 5 C2H2(g) + H2(g)", "steps": [{"step": "MoH2Cp2(g) → MoH2Cp2*", "rev-vdW-DF2": [-4.62, 0.0, 3.7, 3.7, 3.7], "r²SCAN+rVV10": [-5.03, 0.0, 3.7, 3.7, 3.7], "optB88-vdW": [-4.42, 0.0, 3.7, 3.7, 3.7], "RPBE": [-2.34, 0.0, 3.7, 3.7, 3.7]}, {"step": "MoH2Cp2* → MoHCp2* + H*, with no saddle by assumption", "note": "Many starts of MoH2Cp2* fell apart as they relaxed on the learned potential PET-MAD, so the simulation lets it split and rejoin with no saddle, beside any path that has one. DFT didn't test that.", "reaction_energy_eV": {"rev-vdW-DF2": -0.2, "r²SCAN+rVV10": -0.22, "optB88-vdW": -0.19, "RPBE": -0.21}}, {"step": "MoHCp2* → MoCp2* + H*", "rev-vdW-DF2": [-0.12, 0.1, 12.2, 12.3, 12.4], "r²SCAN+rVV10": [-0.17, 0.11, 12.1, 12.2, 12.3], "optB88-vdW": [-0.11, 0.11, 12.1, 12.2, 12.4], "RPBE": [-0.11, 0.12, 11.9, 12.1, 12.2], "bonds_at_the_saddle": "Mo–H 2.58 Å", "log10_prefactor": 13.2}, {"step": "MoCp2* → Mo(Cp)* + (Cp)*", "rev-vdW-DF2": [-0.1, 0.43, 8.1, 9.0, 9.7], "r²SCAN+rVV10": [-0.09, 0.48, 7.5, 8.6, 9.3], "optB88-vdW": [-0.06, 0.29, 9.6, 10.3, 10.8], "RPBE": [0.15, 0.16, 11.0, 11.4, 11.8], "bonds_at_the_saddle": "Mo–C 3.42 Å", "log10_prefactor": 12.8}, {"step": "Mo(Cp)* → Mo* + (Cp)*", "rev-vdW-DF2": [-0.03, 0.15, 11.0, 11.3, 11.5], "r²SCAN+rVV10": [-0.05, 0.18, 10.7, 11.1, 11.3], "optB88-vdW": [-0.07, 0.11, 11.4, 11.7, 11.9], "RPBE": [-0.12, 0.11, 11.4, 11.6, 11.8], "bonds_at_the_saddle": "Mo–C 3.27 Å", "log10_prefactor": 12.6}, {"step": "(Cp)* → CHCHCHCHCH*", "times": "2", "rev-vdW-DF2": [-0.53, 0.63, 6.7, 7.8, 8.6], "r²SCAN+rVV10": [-0.61, 0.65, 6.6, 7.7, 8.5], "optB88-vdW": [-0.52, 0.66, 6.4, 7.6, 8.4], "RPBE": [-0.46, 0.69, 6.2, 7.4, 8.2], "bonds_at_the_saddle": "C–C 2.00 Å", "log10_prefactor": 13.4}, {"step": "CHCHCHCHCH* → CHCHCCHCH* + H*", "times": "2", "rev-vdW-DF2": [-0.44, 0.43, 10.5, 11.0, 11.4], "r²SCAN+rVV10": [-0.53, 0.4, 10.7, 11.2, 11.6], "optB88-vdW": [-0.42, 0.48, 9.9, 10.5, 11.0], "RPBE": [-0.38, 0.49, 9.8, 10.5, 10.9], "bonds_at_the_saddle": "C–H 1.54 Å", "log10_prefactor": 14.8}, {"step": "CHCHCCHCH* → CHCHCCH* + CH*", "times": "2", "rev-vdW-DF2": [-0.7, 0.56, 7.8, 8.7, 9.4], "r²SCAN+rVV10": [-0.83, 0.51, 8.3, 9.2, 9.8], "optB88-vdW": [-0.64, 0.67, 6.5, 7.7, 8.6], "RPBE": [-0.72, 0.61, 7.2, 8.2, 9.0], "bonds_at_the_saddle": "C–C 1.90 Å", "log10_prefactor": 13.6}, {"step": "CHCHCCH* → C2H2* + CHC*", "times": "2", "rev-vdW-DF2": [-0.95, 0.41, 8.9, 9.6, 10.1], "r²SCAN+rVV10": [-1.09, 0.4, 9.0, 9.7, 10.2], "optB88-vdW": [-0.95, 0.46, 8.4, 9.2, 9.8], "RPBE": [-0.97, 0.46, 8.4, 9.2, 9.8], "bonds_at_the_saddle": "C–C 1.85 Å", "log10_prefactor": 13.2}, {"step": "CHC* + H* → C2H2*", "times": "2", "rev-vdW-DF2": [0.03, 1.1, 2.0, 4.1, 5.5], "r²SCAN+rVV10": [0.08, 1.2, 1.0, 3.2, 4.8], "optB88-vdW": [0.01, 1.11, 1.9, 4.0, 5.4], "RPBE": [-0.01, 1.1, 2.0, 4.1, 5.5], "bonds_at_the_saddle": "C–H 1.69 Å", "log10_prefactor": 13.8}, {"step": "2 CH* → C2H2*", "rev-vdW-DF2": [0.02, 1.09, 0.9, 3.0, 4.4], "r²SCAN+rVV10": [0.13, 1.2, -0.2, 2.1, 3.7], "optB88-vdW": [0.04, 1.1, 0.8, 2.9, 4.4], "RPBE": [0.05, 1.12, 0.7, 2.8, 4.3], "bonds_at_the_saddle": "C–C 2.02 Å", "log10_prefactor": 12.6}, {"step": "C2H2* → C2H2(g)", "times": "5", "rev-vdW-DF2": [4.13, 4.13, -26.5, -18.9, -13.6], "r²SCAN+rVV10": [4.46, 4.46, -30.1, -21.9, -16.1], "optB88-vdW": [3.98, 3.98, -24.9, -17.6, -12.5], "RPBE": [3.41, 3.41, -18.9, -12.6, -8.2], "log10_prefactor": 17.4}, {"step": "2 H* → H2*, with no saddle by assumption", "note": "Many starts of H2* fell apart as they relaxed on the learned potential PET-MAD, so the simulation lets it split and rejoin with no saddle, beside any path that has one. DFT didn't test that.", "reaction_energy_eV": {"rev-vdW-DF2": 1.01, "r²SCAN+rVV10": 1.13, "optB88-vdW": 0.99, "RPBE": 0.95}}, {"step": "H2* → H2(g)", "rev-vdW-DF2": [0.4, 0.4, 10.5, 11.1, 11.6], "r²SCAN+rVV10": [0.49, 0.49, 9.5, 10.3, 10.9], "optB88-vdW": [0.35, 0.35, 11.0, 11.6, 11.9], "RPBE": [0.21, 0.21, 12.6, 12.8, 13.0], "log10_prefactor": 14.7}, {"step": "Mo* → Mo(s)", "reaction_energy_eV": {"rev-vdW-DF2": -1.12, "r²SCAN+rVV10": -1.18, "optB88-vdW": -1.03, "RPBE": -0.99}}]}]}, "competing_reactions": {"fastest_steps_of_each_reactant_and_ligand": {"MoH2Cp2*": [{"step": "MoH2Cp2* → MoHCp2* + H*, with no saddle by assumption", "values": "as above"}, {"step": "MoH2Cp2* → MoHCp2* + H*", "rev-vdW-DF2": [-0.2, 0.12, 12.1, 12.3, 12.5], "r²SCAN+rVV10": [-0.22, 0.15, 11.9, 12.1, 12.3], "optB88-vdW": [-0.19, 0.13, 12.0, 12.2, 12.4], "RPBE": [-0.21, 0.16, 11.8, 12.0, 12.2], "bonds_at_the_saddle": "Mo–H 2.42 Å", "log10_prefactor": 13.4}, {"step": "MoH2Cp2* → MoH2(Cp)* + (Cp)*", "rev-vdW-DF2": [-0.31, 0.31, 9.9, 10.6, 11.0], "r²SCAN+rVV10": [-0.38, 0.3, 10.0, 10.6, 11.0], "optB88-vdW": [-0.39, 0.27, 10.4, 10.9, 11.3], "RPBE": [-0.68, 0.18, 11.3, 11.7, 12.0], "bonds_at_the_saddle": "Mo–C 3.00 Å", "log10_prefactor": 13.3}, {"step": "MoH2Cp2* → MoH2Cp2(g)", "rev-vdW-DF2": [4.62, 4.62, -32.6, -23.8, -17.7], "r²SCAN+rVV10": [5.03, 5.03, -36.9, -27.4, -20.7], "optB88-vdW": [4.42, 4.42, -30.4, -22.0, -16.2], "RPBE": [2.34, 2.34, -8.3, -3.8, -0.7], "log10_prefactor": 16.8}], "chd*": [{"step": "chd* → cyclo[CH2CHCHCHCHCH]* + H*", "rev-vdW-DF2": [-0.6, 0.24, 11.7, 12.0, 12.2], "r²SCAN+rVV10": [-0.64, 0.27, 11.3, 11.7, 11.9], "optB88-vdW": [-0.58, 0.27, 11.3, 11.7, 11.9], "RPBE": [-0.53, 0.29, 11.2, 11.5, 11.8], "bonds_at_the_saddle": "C–H 1.52 Å", "log10_prefactor": 14.1}, {"step": "chd* → chd(g)", "rev-vdW-DF2": [2.67, 2.67, -10.8, -5.8, -2.3], "r²SCAN+rVV10": [3.04, 3.04, -14.8, -9.1, -5.1], "optB88-vdW": [2.45, 2.45, -8.4, -3.8, -0.6], "RPBE": [1.0, 1.0, 7.0, 8.9, 10.2], "log10_prefactor": 17.7}], "(Cp)*": [{"step": "(Cp)* → CHCHCHCHCH*", "values": "as above"}, {"step": "(Cp)* → cyclo[CCHCHCHCH]* + H*", "rev-vdW-DF2": [-0.31, 0.75, 6.2, 7.3, 8.2], "r²SCAN+rVV10": [-0.41, 0.75, 6.2, 7.4, 8.2], "optB88-vdW": [-0.29, 0.8, 5.7, 6.9, 7.8], "RPBE": [-0.27, 0.78, 5.9, 7.1, 8.0], "bonds_at_the_saddle": "C–H 1.51 Å", "log10_prefactor": 14.0}]}, "the_precursor_alone": {"about": "One dose and purge of the precursor on the clean face at 400 °C, in rev-vdW-DF2's simulation.", "gases_given_off_less_taken_up_per_nm2": {"H2(g)": 8.6, "MoH2Cp2(g)": -1.5, "C2H2(g)": 0.011, "CpH(g)": 0.0056}, "left_on_each_nm2": {"C2*": 6.4, "C*": 0.84, "CCHCHCC*": 0.23}, "one_of_its_routes": "MoH2Cp2(g) → Mo(s) + 6 H2(g) + 5 C2*", "steps": [{"step": "MoH2Cp2(g) → MoH2Cp2*", "values": "as above"}, {"step": "MoH2Cp2* → MoHCp2* + H*, with no saddle by assumption", "values": "as above"}, {"step": "MoHCp2* → MoCp2* + H*", "values": "as above"}, {"step": "MoCp2* → Mo(Cp)* + (Cp)*", "values": "as above"}, {"step": "Mo(Cp)* → Mo* + (Cp)*", "values": "as above"}, {"step": "(Cp)* → CHCHCHCHCH*", "times": "2", "values": "as above"}, {"step": "CHCHCHCHCH* → CHCHCCHCH* + H*", "times": "2", "values": "as above"}, {"step": "CHCHCCHCH* → CHCHCCH* + CH*", "times": "2", "values": "as above"}, {"step": "CHCHCCH* → C2H2* + CHC*", "times": "2", "values": "as above"}, {"step": "C2H2* → CHC* + H*", "times": "2", "rev-vdW-DF2": [-0.03, 1.07, 3.5, 5.3, 6.5], "r²SCAN+rVV10": [-0.08, 1.12, 3.0, 4.8, 6.1], "optB88-vdW": [-0.01, 1.1, 3.2, 5.0, 6.3], "RPBE": [0.01, 1.12, 3.0, 4.9, 6.2], "bonds_at_the_saddle": "C–H 1.69 Å", "log10_prefactor": 14.7}, {"step": "CHC* → C2* + H*", "times": "4", "rev-vdW-DF2": [-0.15, 1.0, 3.8, 5.5, 6.6], "r²SCAN+rVV10": [-0.21, 1.02, 3.6, 5.3, 6.5], "optB88-vdW": [-0.14, 1.05, 3.3, 5.1, 6.3], "RPBE": [-0.1, 1.05, 3.3, 5.0, 6.3], "bonds_at_the_saddle": "C–H 1.39 Å", "log10_prefactor": 14.3}, {"step": "CH* → C* + H*", "times": "2", "rev-vdW-DF2": [-0.01, 1.11, 2.3, 4.2, 5.5], "r²SCAN+rVV10": [-0.03, 1.18, 1.5, 3.5, 4.9], "optB88-vdW": [0.04, 1.17, 1.6, 3.6, 5.0], "RPBE": [0.16, 1.24, 0.9, 3.0, 4.5], "bonds_at_the_saddle": "C–H 1.53 Å", "log10_prefactor": 13.9}, {"step": "2 C* → C2*", "rev-vdW-DF2": [-0.13, 1.65, -4.3, -1.3, 0.9], "r²SCAN+rVV10": [-0.1, 1.72, -5.0, -1.9, 0.4], "optB88-vdW": [-0.21, 1.57, -3.5, -0.6, 1.4], "RPBE": [-0.35, 1.39, -1.5, 1.1, 2.8], "bonds_at_the_saddle": "C–C 2.06 Å", "log10_prefactor": 13.2}, {"step": "2 H* → H2*, with no saddle by assumption", "times": "6", "values": "as above"}, {"step": "H2* → H2(g)", "times": "6", "values": "as above"}, {"step": "Mo* → Mo(s)", "values": "as above"}]}, "by_thermodynamics": {"about": "Each reactant's most favourable overall reaction by itself or with the film, whatever its rate, among the calculated solids and this network's gases, by rev-vdW-DF2's free energy at 300 °C.", "MoH2Cp2": {"reaction": "19 Mo(s) + MoH2Cp2(g) → 10 Mo2C(s) + 6 H2(g)", "electronic energy, and free energy at 200, 300 and 400 °C with each gas at 1 bar, in eV": {"rev-vdW-DF2": [-7.08, -11.15, -11.71, -12.3], "r²SCAN+rVV10": [-6.01, -10.07, -10.64, -11.23], "optB88-vdW": [-6.64, -10.7, -11.27, -11.86], "RPBE": [-4.25, -8.32, -8.88, -9.47]}, "agreement": "The functionals agree on the sign at 300 °C, where they differ by up to 2.83 eV, or 27% of its mean size."}, "chd": {"reaction": "12 Mo(s) + chd(g) → 6 Mo2C(s) + 4 H2(g)", "electronic energy, and free energy at 200, 300 and 400 °C with each gas at 1 bar, in eV": {"rev-vdW-DF2": [-3.73, -6.25, -6.57, -6.91], "r²SCAN+rVV10": [-3.1, -5.63, -5.95, -6.29], "optB88-vdW": [-3.42, -5.94, -6.26, -6.61], "RPBE": [-1.94, -4.47, -4.79, -5.13]}, "agreement": "The functionals agree on the sign at 300 °C, where they differ by up to 1.78 eV, or 30% of its mean size."}}, "decomposition_in_the_gas": {"method": "Single points in Gaussian bases in our DFT code, on PBE0-D3(BJ) structures, for the single steps that a search with the learned potential OrbMol-v2 found likeliest. Saddles have transition-state theory's rates, and bonds that break without one a ceiling, from rejoining at every collision. The rates are for 10 Pa of the vapour in 100 Pa of N2, and are forward ones alone, so less is lost where the products rejoin. Surfaces, chains and routes of several steps aren't counted, and can be far faster. Against 5 measured rates of silanes' and aluminium alkyls' eliminations at high pressure, the rates were off by a mean factor of 18.1 in ωB97M-V, 19.8 in PBE0-D3(BJ) and 86.0 in r²SCAN-D4. As free-energy barriers, in ωB97M-V, 8 differences between them of over 0.2 eV (0.68 on average) were 29% off, and 100% had the right sign. So ωB97M-V missed our pass mark (tenfold, with differences under 50% off and 85% right in sign). No transition metal's rate was checked, nor the slowing at low pressure. These rates aren't in the simulation.", "MoH2Cp2": {"fastest_at_400_°C": "MoH2Cp2 → MoCp2 + H2", "doubts": ["Some of these results are doubtful; see the notes after them."], "log10 of a ceiling on the calculated channels' forward rate per second at 200, 300 and 400 °C": {"ωB97M-V": [-1.3, 1.6, 3.7], "PBE0-D3(BJ)": [-1.9, 1.2, 3.3], "r²SCAN-D4": [-2.4, 0.8, 3.0], "ωB97M(2)": [-4.0, -0.6, 1.8]}, "notes_on_the_results": {"doubts": ["The fastest channel, MoH2Cp2 → MoCp2 + H2, needs a change of spin, so its real rate may be lower by many powers of ten.", "CCSD(T)'s barrier of MoH2Cp2 → MoCp2 + H2 isn't given, as its restricted orbitals can't hold opposed spins."]}}, "chd": {"fastest_at_400_°C": "chd → cyclo[CH2CHCHCHCHCH] + H", "doubts": ["A molecule with a ring or a multiple bond often falls apart fastest by a shift of hydrogen, a retro-ene step or its ring's opening, which the total lacks."], "log10 of a ceiling on the calculated channels' forward rate per second at 200, 300 and 400 °C": {"ωB97M-V": [-17.9, -11.9, -7.6], "PBE0-D3(BJ)": [-15.8, -10.2, -6.2], "r²SCAN-D4": [-14.8, -9.3, -5.4], "ωB97M(2)": [-18.4, -12.3, -7.9], "CCSD(T)": [-18.5, -12.3, -8.0]}}}}, "simulated_growth": {"about": "Simulated every 25 °C. Growth is the metal's atoms a nm² in the last cycle, and counts from 0.15. It's unlimited, as in chemical vapour deposition, if it's over 30 or if a dose of the precursor by itself still deposits over a quarter as much after 200 to 1,900 s of it, on the shared steps, which lack any traps or routes that this cycle's add. That deposit may then still be changing, by tenfold or more. What one reactant deposits otherwise is named at about that share, and etching is a net loss of the metal. Such rates assume an endless supply of gas. Self-limited growth needn't be saturated, since the cycle may clear the residues that stop a reactant by itself. A window is where growth is self-limited, the metal's share of the deposit is within 9 at.% of the film's, the precursor doesn't go on depositing with its residues, and no foreign solid is named. One is named only if it's favoured at the end of every dose (in unlimited growth, of the precursor's), among the elements and the incomplete set of compounds, nearly all binary, that were calculated. The face also has to hold over one atom a nm² of each of its foreign elements, even if only in whole ligands, so a solid may be favoured within a window too. Of several, the one that gains most for each of its atoms is named, though another may be more stable. All four functionals put every checked deposition from a halide, a carbonyl or RuO4 too far uphill, by about half of its enthalpy's mean size, so a lack of growth, or etching, may be false even where they agree.", "doubt": "As the precursor lands, a ligand already lets go of much of its hold on the metal, so its binding includes that, and its first barriers aren't those of the whole molecule. Whether a search finds such a form is partly chance, and can make similar precursors' binding differ by over 2 eV. The precursor's carbon has no sink in the model's main runs, so any that stays shuts the face, and limits the growth by assumption. A lack of deposition by the precursor alone, or a window's upper end, is therefore no sign that it's stable. In the other limit, if its carbon can also become graphite with no barrier, which may be too easy, the precursor alone first goes on depositing at 75 °C in rev-vdW-DF2. Only bare C atoms and chains become graphite, so any other fragments can jam the face, and delay that by over 100 K.", "rev-vdW-DF2": {"outcomes": {"50 to 650 °C": "no growth of Mo, with solid C favoured"}, "°C": [100, 150, 200, 250, 300, 350, 400], "Mo in a cycle": [0, 0, 0, 0, 0, 0, 0], "Mo from the precursor alone, with no sink for its carbon": [0, 0, 0, 0, 0, 0, 0], "Mo from the precursor alone, if its residues can form solids, and its carbon graphite, with no barrier": [0.98, 12, 17, 18, 100, 930, 130000], "C left in broken ligands by its first dose": [17, 16, 16, 16, 15, 15, 15], "at_400_°C_where_the_cycles_give_no_growth": {"left_on_each_nm2": {"C2*": 5.7, "C*": 0.92, "CCHCC*": 0.51, "CCHCHCC*": 0.1}}}, "r²SCAN+rVV10": {"outcomes": {"50 to 650 °C": "no growth of Mo, with solid C favoured"}, "°C": [100, 150, 200, 250, 300, 350, 400], "Mo in a cycle": [0, 0, 0, 0, 0, 0, 0], "Mo from the precursor alone, with no sink for its carbon": [0, 0, 0, 0, 0, 0, 0], "Mo from the precursor alone, if its residues can form solids, and its carbon graphite, with no barrier": [0.37, 4.4, 26, 17, 61, 510, 130000], "C left in broken ligands by its first dose": [17, 17, 16, 16, 16, 15, 15], "at_400_°C_where_the_cycles_give_no_growth": {"left_on_each_nm2": {"C2*": 6.1, "C*": 0.42, "CCHCC*": 0.38, "CCHCHCC*": 0.18}}}, "optB88-vdW": {"outcomes": {"50 to 650 °C": "no growth of Mo, with solid C favoured"}, "°C": [100, 150, 200, 250, 300, 350, 400], "Mo in a cycle": [0, 0, 0, 0, 0, 0, 0], "Mo from the precursor alone, with no sink for its carbon": [0, 0, 0, 0, 0, 0, 0], "Mo from the precursor alone, if its residues can form solids, and its carbon graphite, with no barrier": [0.056, 0, 16, 14, 26, 180, 1400], "C left in broken ligands by its first dose": [17, 16, 16, 16, 16, 15, 15], "at_400_°C_where_the_cycles_give_no_growth": {"left_on_each_nm2": {"C2*": 5.5, "C*": 1.2, "CCHCC*": 0.48, "CCHCHCC*": 0.17}}}, "RPBE": {"outcomes": {"50 to 650 °C": "no growth of Mo, with solid C favoured"}, "°C": [100, 150, 200, 250, 300, 350, 400], "Mo in a cycle": [0, 0, 0, 0, 0, 0, 0], "Mo from the precursor alone, with no sink for its carbon": [0, 0, 0, 0, 0, 0, 0], "Mo from the precursor alone, if its residues can form solids, and its carbon graphite, with no barrier": [0.16, 6.5, 11, 120, 1600, 17000, 130000], "C left in broken ligands by its first dose": [14, 14, 13, 13, 13, 12, 12], "at_400_°C_where_the_cycles_give_no_growth": {"left_on_each_nm2": {"C2*": 5.9, "C*": 0.94}, "most_limiting_step": "The face is still slowly filling with C, of which the doses remove less than they bring."}}, "rev-vdW-DF2, if every adsorbate crowds every other": {"50 to 650 °C": "no growth of Mo, with solid C favoured"}}, "one_simulated_cycle": {"about": "Cycle 100 of rev-vdW-DF2's simulation at 400 °C, on each nm². Only the largest amounts are given.", "doses": [{"dose": "MoH2Cp2", "gases_given_off_less_taken_up": {}, "left_after_its_purge": {"C2*": 5.7, "C*": 0.92, "CCHCC*": 0.51, "CCHCHCC*": 0.1}}, {"dose": "chd", "gases_given_off_less_taken_up": {}, "left_after_its_purge": {"C2*": 5.7, "C*": 0.92, "CCHCC*": 0.51, "CCHCHCC*": 0.1}}]}, "simulated_window_up_to_400_°C": {"rev-vdW-DF2": "none", "r²SCAN+rVV10": "none", "optB88-vdW": "none", "RPBE": "none", "agreement": "No functional has one.", "rev-vdW-DF2, if every adsorbate crowds every other": "none"}}